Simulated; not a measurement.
{"formula": "LaSbOTe2", "space_group": "P4/nmm", "property": "electric field gradients and quadrupole couplings", "method": {"name": "r²SCAN+rVV10", "program": "dft", "known_error": "In our tests on 74 crystals, 83 quadrupole couplings of various elements lay typically 10% from the measured ones, and within 25% four times in five, though small ones can be far off."}, "notes": ["The gradients are for atoms at rest. Vzz is the tensor's principal value of largest size. A coupling is the size of eQVzz/h, for the isotope's tabulated quadrupole moment Q (Stone, IAEA, INDC(NDS)-0833, 2021). A site's number counts its element's sites in the structure's order.", "Spin–orbit coupling is left out, which can move the gradients at and beside Sb and Te. In our tests it moved some heavy elements' by next to nothing, and Bi's in Bi₂Se₃ by over half."], "caution": "Some of these results are doubtful; see the notes after them.", "values": {"sites": {"La": {"Vzz_1e21_V_per_m2": 12.4, "asymmetry": 0.0, "isotope": "139La", "quadrupole_coupling_size_MHz": 61.8, "highest_NQR_line_MHz": 13.2}, "Sb": {"Vzz_1e21_V_per_m2": -5.6, "asymmetry": 0.0, "Vzz_axis": "along c (towards a neighbouring Te)", "isotope": "121Sb", "quadrupole_coupling_size_MHz": 73.5, "highest_NQR_line_MHz": 22.0}, "O": {"Vzz_1e21_V_per_m2": 0.47, "asymmetry": 0.0, "isotope": "17O", "quadrupole_coupling_size_MHz": 0.292, "highest_NQR_line_MHz": 0.088}, "Te1": {"Vzz_1e21_V_per_m2": -47.3, "asymmetry": 0.0}, "Te2": {"Vzz_1e21_V_per_m2": 49.6, "asymmetry": 0.0}}}, "structure": {"origin_choice": 2, "cell": {"a": 4.238, "c": 15.546}, "sites": [["La", "2c", 0.25, 0.25, 0.0748], ["Sb", "2c", 0.25, 0.25, 0.6348], ["O", "2a", 0.75, 0.25, 0], ["Te", "2c", 0.25, 0.25, 0.3985], ["Te", "2c", 0.25, 0.25, 0.8124]], "relaxed_in": "r²SCAN+rVV10", "starting_structure": "a calculated one from the Alexandria database"}, "ground_state": {"method": "r²SCAN+rVV10", "program": "dft", "energy_above_hull_meV_per_atom": 43, "magnetic_order": "none"}, "notes_on_the_results": {"notes": ["By Löwdin's projections, Sb's p orbital along the axis of Vzz holds 0.93 electrons, and the two across it 0.93 each on average. These counts move charge from anions to cations, so they compare only between sites with like neighbours, and to about 0.03 electron. In our tests an imbalance of under 0.2 electron followed the gradient poorly.", "At La, O, Te1 and Te2, a coarser mesh of k-points may change the gradient by up to a quarter, or by 0.04 × 10²¹ V/m² where it is small.", "The remaining notes are on the crystal's structure and ground state.", "The ground state's bands, in r²SCAN+rVV10, touch or overlap only slightly, and that functional can close a real gap."]}, "run_times": {"this_property": ["r²SCAN+rVV10 single point with electric field gradients, 2 runs (10 atoms): 14 s (676 k-points) and 18 s (1,452 k-points) on 16 vCPUs (AMD EPYC).", "r²SCAN+rVV10 single point (10 atoms, 324 k-points): 36 s on 4 vCPUs (AMD EPYC).", "Together these used 11 vCPU-minutes."]}}